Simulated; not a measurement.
{"property": "core-level binding energies and their shifts (XPS)", "surface": "bare Cu(111)", "species": "XeF2 (xenon difluoride), after a reaction on the surface. It is split into Xe (with no bond to the surface) and 2 × F (bonded to the surface's Cu). Within the adsorbate 2 Xe–F bonds opened.", "structure_from": "r²SCAN+rVV10 in our DFT code relaxed it, after a search with a learned potential. That search was for the whole adsorbate and met this product on the way, so other products may lie lower, and the barrier to it wasn't calculated. In that functional it lies at -5.19 eV from the clean slab and the free adsorbate.", "series": ["Core levels of the products of the adsorption of fluorinating gases on bare Cu(111), changing the gas", "Core levels of the products of the adsorption of XeF2 on the close-packed faces of bare metals, changing the metal", "Core levels of the products of the adsorption of XeF2 on the metals, nitrides and oxides that meet in selective deposition, changing the surface"], "slab": "The slab was cut from the bulk crystal, with 4 atomic layers. The lowest 2 are held at the bulk's places. Here its cell has 64 Cu, Xe and 2 F in all, on 0.88 nm², which makes 1.14 of the added species per nm².", "definition": "A binding energy is the energy that takes one electron out of that atom's core shell, with the other electrons relaxed and the nuclei held, as in the main line of an X-ray photoelectron spectrum (XPS). It counts from the Fermi level. For a shift from a gas, the clean face's work function is added. A shift is this line less the other, so that a positive one is a higher binding energy. Its initial-state part is the change in the depth of the shell's Kohn–Sham level without a hole, and its final-state part is the rest, which is negative where the hole is better screened. Satellites, multiplets and vibrations are left out.", "method": "Plane-wave PAW DFT in VASP 6.6.1, in r²SCAN, RPBE and PBEsol, all on that one structure, with a cutoff of 450 eV, real-space projectors, Gaussian smearing of 0.15 eV, a shifted 4×4 mesh, and the Coulomb kernel cut off across the vacuum. The PAW files are Cu, Xe_GW and F. Each energy is the difference of two self-consistent total energies, with and without the hole (ΔSCF). The hole is spherical and has no spin, and the rest of the core is frozen. The runs have no spin. The electron goes to the Fermi level. Our own classical correction, for a charge and its mirror image with the calculated dipole, takes out the repulsion of the hole's periodic images. Charges are Bader's, from critic2, and count the hole's own. They're only a rough guide to a shift, since a hole makes its atom's basin swell, and the border between two atoms of one element moves easily. So a species' gain of Bader electrons overstates what the hole draws from the slab, most of all where its atom is bonded to the surface. A bond here is a distance within about 0.4 Å of the sum of two covalent radii.", "scale": "The calculation gives only differences, so each functional is made to match one measured line of each element, which no shift depends on: F 1s at 694.31 eV in HF gas (as given by Beach, 1985); Xe 3d5/2 at 676.7 eV in Xe gas (as given by Schippers et al., 2014); Cu 2p3/2 at 932.7 eV from the Fermi level in copper (as given by the X-Ray Data Booklet).", "known_errors": "Our lab check was on faces of metals, clean and with atoms or small molecules. r²SCAN missed 19 measured shifts of the substrate's own top atoms by 0.07 eV on average, or 20% of their mean size (RPBE by 0.06 eV and PBEsol by 0.06 eV), and by 0.1 at most, and had the right sign in 15 of the 15 of 0.2 eV or more. It missed 34 binding energies by 0.20 eV on average, or 0.05% (RPBE by 0.26 eV and PBEsol by 0.27 eV), and by 0.7 at most. In a change of those from one species or surface to another it missed by 0.29 eV, or 23% of the changes' mean size. That met our own marks. It had no case like this one, with such a species on this sort of substrate, so these values' errors may be larger. On the molecules by which we chose the PAW files, r²SCAN's shifts differed on average from those of all-electron PySCF, whose whole core relaxes, by 0.03 eV for F (3%; 8 molecules; 0.01 eV in the final-state part alone), 0.04 eV for Xe (1%; 2 molecules; 0.05 eV in the final-state part alone) and 0.09 eV for Cu (16%; 3 molecules; 0.10 eV in the final-state part alone). In tests on Al, Cu or Ru, a line moved by 0.02 eV on average and 0.07 at most with the holes twice as far apart, at the same coverage (6 holes, in PBEsol); by 0.01 eV on average and 0.02 at most with a finer k-mesh (6 holes, in PBEsol); by 0.04 eV on average and 0.14 at most with a cutoff of 600 eV and exact projectors (6 holes, in r²SCAN). At the top of a tall species the holes' distance moved one by 0.11 eV. No thicker slab of a metal was tested. No shift of a surface species from a free molecule was checked against measurements, and such a one also has the error of the face's vacuum level. The lines are for this coverage, and include the field of the species in the other cells. In three PBEsol tests outside metals, a quarter of the coverage moved a line by 0.14 to 0.37 eV, or 14 to 27% of the species' change to the vacuum level. A line also depends on its structure: bonds 0.02 Å shorter moved one molecule's Hf 4f by 0.22 eV.", "substrate": {"about": "Its own lines are of a hole in a supercell of 64 atoms of the bulk crystal, at the slab's calculated lattice. The scales' crystals have lattices of their own, so even a pure metal's line can differ a little from the one that sets its scale.", "binding_energy_eV": {"Cu 2p3/2": {"r²SCAN": 932.8, "RPBE": 932.81, "PBEsol": 932.81}}, "clean_face's_work_function_eV": {"r²SCAN": 4.85, "RPBE": 4.61, "PBEsol": 4.92}, "work_function_with_the_species_in_r²SCAN_eV": 4.85}, "lines": [{"line": "F 1s", "atom": "F1", "which_is": "F, bonded to 3 Cu of the surface", "atoms_like_it_with_itself": 2, "bond_lengths_ang": {"surface Cu": [2.05, 2.07, 2.08]}, "height_over_the_clean_face's_outermost_heavy_atom_ang": 1.4, "binding_energy_eV": {"r²SCAN": 683.06, "RPBE": 683.08, "PBEsol": 683.15}, "shifts": [{"from": "free XeF2's F bonded to Xe", "eV": {"r²SCAN": -3.43, "RPBE": -3.59, "PBEsol": -3.39}, "initial-state_part_in_r²SCAN_eV": -0.39, "final-state_part_in_r²SCAN_eV": -3.04}], "in_r²SCAN": {"bader_charge_without_and_with_the_hole_e": [-0.72, -0.07], "species'_gain_of_bader_electrons_with_the_hole": 0.38, "correction_for_the_hole's_images_already_included_eV": -0.01}}, {"line": "Xe 3d5/2", "atom": "Xe2", "which_is": "Xe (which has no bond to the surface)", "atoms_like_it_with_itself": 1, "height_over_the_clean_face's_outermost_heavy_atom_ang": 3.1, "binding_energy_eV": {"r²SCAN": 670.04, "RPBE": 670.11, "PBEsol": 669.91}, "shifts": [{"from": "free XeF2's Xe bonded to 2 F", "eV": {"r²SCAN": -4.73, "RPBE": -4.75, "PBEsol": -4.64}, "initial-state_part_in_r²SCAN_eV": -2.65, "final-state_part_in_r²SCAN_eV": -2.08}], "in_r²SCAN": {"bader_charge_without_and_with_the_hole_e": [0.04, 0.85], "species'_gain_of_bader_electrons_with_the_hole": 0.27, "correction_for_the_hole's_images_already_included_eV": -0.21}}, {"line": "Cu 2p3/2", "atom": "Cu3", "which_is": "surface Cu bonded to 9 Cu, and to F of the species", "atoms_like_it_with_itself": 6, "bond_lengths_ang": {"Cu": "2.46 to 2.65", "species F": [2.05]}, "height_over_the_clean_face's_outermost_heavy_atom_ang": 0.0, "binding_energy_eV": {"r²SCAN": 932.38, "RPBE": 932.37, "PBEsol": 932.37}, "shifts": [{"from": "the substrate's own line", "eV": {"r²SCAN": -0.43, "RPBE": -0.44, "PBEsol": -0.44}, "initial-state_part_in_r²SCAN_eV": -0.53, "final-state_part_in_r²SCAN_eV": 0.1}], "in_r²SCAN": {"bader_charge_without_and_with_the_hole_e": [0.19, 0.68], "correction_for_the_hole's_images_already_included_eV": 0.0}}], "agreement_of_the_functionals": {"shifts_whose_sign_they_agree_on": 3, "shifts_whose_sign_they_disagree_on": 0, "their_mean_span": "0.11 eV, or 4% of the shifts' mean size"}, "clean_face's_top_atoms'_binding_energies_in_r²SCAN_eV": ["Cu bonded to 9 Cu, 0.0 Å deep: 932.48", "Cu bonded to 12 Cu, 2.0 Å deep: 932.77"], "structure": {"about": "In Å, with z along the outward normal. The atoms with lines are numbered, and the rest of the species and the slab's nearest atoms follow.", "cell_ang": [[10.07, 0.0, 0.0], [-5.035, 8.721, 0.0], [0.0, 0.0, 20.0]], "atoms": ["F1 0.00 0.00 0.00", "Xe2 2.40 2.51 1.71", "Cu3 1.29 0.73 -1.41", "F -0.03 4.31 0.01", "Cu -0.04 2.86 -1.43", "Cu 1.27 5.11 -1.39", "Cu -0.04 -1.53 -1.39", "Cu -1.35 5.10 -1.40", "Cu -1.36 0.73 -1.40", "Cu 2.48 1.43 -3.45", "Cu 3.77 0.70 -1.45", "Cu 2.53 2.89 -1.44", "Cu -0.03 1.44 -3.43", "Cu 2.51 -1.47 -1.47", "Cu 1.22 -0.75 -3.46", "Cu -2.59 2.89 -1.47", "Cu 5.00 -1.44 -1.46", "Cu 2.46 7.25 -1.47", "Cu 1.23 3.61 -3.45", "Cu 3.75 -0.75 -3.48"]}, "run_times": ["the ground state of a slab in VASP, in PBEsol and then RPBE and then r²SCAN (67 atoms): 2,245 s on 16 vCPUs (AMD EPYC).", "a core hole of a slab in VASP, in PBEsol and then RPBE and then r²SCAN, 3 runs (67 atoms): 1,110 to 3,710 s each on 16 vCPUs (Intel Xeon)."]}